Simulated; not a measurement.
{"formula": "ErPO4", "space_group": "I4_1/amd", "property": "relaxed structure and ground state", "method": {"name": "vdW-DF-cx", "program": "VASP 6.6.1", "in_general": "The crystal is relaxed with density functional theory in VASP, a plane-wave PAW code, using vdW-DF-cx, a nonlocal van der Waals functional, with spin. DFT starts from a learned potential's guess (PET-MAD or PET-OMat) where that lies near the starting structure, and from the starting structure too where the guess goes far. A few collinear magnetic orders are tried wherever a moment survives, and the relaxation keeps the starting symmetry unless such an order lowers it. All this is at 0 K, for perfectly ordered crystals, without zero-point energy, spin–orbit coupling or a Hubbard U. VASP gives the energies, forces and stresses, and our own optimiser moves the atoms and the cell, with the stress corrected for the finite cutoff.", "caveats": ["Holding 4f in the core can leave false steps in formation energy against La and Lu, which keep it in the valence. We haven't measured them in vdW-DF-cx. A frozen 4f shell overstates the lanthanides' contraction. In our r²SCAN tests against measured cells, insulators' volumes were typically 2% too large with Pr or Nd and 1 to 2% too small with Dy to Tm, against 0.5% too large with Y, La or Lu.", "Our PAW files hold the 4f electrons of Er in the core, as those of a trivalent ion, so its 4f moments and levels are left out unless a method treats that shell by name."]}, "notes": ["Er is calculated as trivalent, with its 4f electrons held in the core, so their moment and levels are left out.", "Holding 4f in the core can leave false steps in formation energy against La and Lu, which keep it in the valence. We haven't measured them in vdW-DF-cx. A frozen 4f shell overstates the lanthanides' contraction. In our r²SCAN tests against measured cells, insulators' volumes were typically 2% too large with Pr or Nd and 1 to 2% too small with Dy to Tm, against 0.5% too large with Y, La or Lu."], "values": {"volume_Å3_per_atom": 11.65, "density_g_per_cm3": 6.23, "formation_energy_eV_per_atom": -3.159, "band_gap_eV": 6.13, "least_direct_gap_eV": 6.13, "magnetic_order_without_4f_moments": "none"}, "structure": {"origin_choice": 2, "cell": {"a": 6.836, "c": 5.982}, "sites": [["Er", "4a", 0, 0.75, 0.125], ["P", "4b", 0, 0.25, 0.375], ["O", "16h", 0, 0.0732, 0.2128]], "relaxed_in": "vdW-DF-cx", "starting_structure": "a measured one from the Crystallography Open Database", "before_relaxation": {"space_group": "I4_1/amd", "origin_choice": 2, "cell": {"a": 6.851, "c": 5.997}, "sites": [["Er", "4a", 0, 0.75, 0.125], ["P", "4b", 0, 0.25, 0.375], ["O", "16h", 0, 0.0743, 0.216]]}}, "measured": ["Measured at an unlisted temperature: a = 6.851 Å and c = 5.997 Å (Ni et al., American Mineralogist 80, 21, 1995; COD 9001658). The relaxed volume is 0.7% smaller. In the measured cell, the relaxed fractional coordinates put every atom within 0.03 Å of its measured place."], "notes_on_the_results": {"notes": ["Relaxed ErPO₄: space group I4_1/amd, 12 atoms in the primitive cell, 11.65 Å³ per atom, 6.23 g/cm³", "Neighbours: Er has 8 O (4 at 2.27 and 4 at 2.35 Å) [distorted ErO₈ triangular dodecahedron]. P has 4 O at 1.55 Å. O has 1 P at 1.55 Å and 2 Er at 2.27 and 2.35 Å. The shortest Er–Er distance is 3.73 Å.", "Formation energy: −3.159 eV per atom, from hcp Er (space group P6_3/mmc), black P (space group Cmce; measured enthalpies usually start from red P or else from white P, which lies higher) and O₂ molecules.", "Magnetism: no moments survive from a start with parallel spins. Er's 4f moment is left out, since its 4f electrons are held in the core.", "Band gap (vdW-DF-cx): 6.13 eV, direct, at Γ."]}, "run_times": {"this_calculation": ["VASP, vdW-DF-cx single point, 2 runs (12 atoms): 42 s (144 k-points) and 43 s (32 k-points, spin-polarised, light settings) on 16 vCPUs (AMD EPYC).", "The learned potential PET-OMat, finite-difference Hessian to precondition DFT's relaxation (12 atoms): 8 s on 4 vCPUs (AMD EPYC).", "VASP, vdW-DF-cx relaxation (12 atoms, 32 k-points, 3 steps): 57 s on 16 vCPUs (AMD EPYC).", "VASP, vdW-DF-cx single point with band energies (12 atoms, 4×4×4 k-mesh, bands at 53 k-points): 66 s on 16 vCPUs (AMD EPYC).", "Together these used 56 vCPU-minutes."]}}